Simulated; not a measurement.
{"formula": "Ag2SnGeS4", "space_group": "Pmn2_1", "property": "point defect", "of": {"defect": "Ag vacancy"}, "method": {"name": "DD-RSH-CAM supercell at one k-point, with the atoms held where r²SCAN left them after a search in PBEsol, and corrected for its size", "program": "VASP 6.6.1, with our DFT code for the band gap and the permittivities, and pydefect 0.10.1 for the correction"}, "notes": ["Charges from +1 to −1 were calculated, in a supercell of 64 atoms whose images lie 12.5 Å apart. There, at one mean-value k-point, away from Γ, VASP relaxed eight defect structures with PBEsol, and then, with r²SCAN, the best at each charge that the defect held. A relaxation stops, often at its first step in the second functional, once it is predicted to gain under 4 meV more in the first or 8 meV in the second, and that gain is counted. One that runs out of steps may have up to 50 meV left. The size correction (after Kumagai and Oba) uses a static permittivity of 10 to 25 by axis.", "A shallow level's depth isn't the hybrid's own, since the model takes its mass and permittivity from the study in r²SCAN.", "The remaining notes are on the crystal's structure and ground state.", "r²SCAN puts Cu's and Ag's filled d levels too high, so such a compound's gap is typically 0.6 to 1.1 eV too narrow, and can close."], "caution": "Some of these results are doubtful; see the notes after them.", "structure": {"cell": {"a": 9.177, "b": 6.549, "c": 6.229}, "sites": [["Ag", "4b", 0.2464, 0.2007, 0], ["Sn", "2a", 0, 0.7357, 0.0324], ["Ge", "2a", 0, 0.3385, 0.4964], ["S", "2a", 0, 0.347, 0.1324], ["S", "2a", 0, 0.663, 0.6123], ["S", "4b", 0.2037, 0.1863, 0.5945]], "relaxed_in": "r²SCAN", "starting_structure": "a calculated one from the Alexandria database"}, "values": {"host_band_gap_eV": 2.34, "stable_charges": [0, -1], "transition_levels": [{"charges": "0/-1", "above_valence_band_eV": 0.03, "below_conduction_band_eV": 2.31, "kind": "shallow acceptor"}]}, "ground_state": {"method": "r²SCAN", "program": "our DFT code", "energy_above_hull_meV_per_atom": 11, "magnetic_order": "none"}, "notes_on_the_results": {"notes": ["VASP then ran DD-RSH-CAM on two of the defect's structures and on the perfect cell, with the atoms held. Those are the states that were stable in r²SCAN or might become so, and the hybrid hasn't tested any other charge. The valence-band top is the perfect cell's highest level, moved by r²SCAN's step from its k-point to the true top, and the gap of 2.3 eV is DD-RSH-CAM's by our DFT code. These values leave out spin–orbit coupling, which narrows the ground state's gap by 0.02 eV. DD-RSH-CAM's share of exact exchange falls from 100% at short range to 13% at long range, which is the inverse of the crystal's electronic permittivity, and is half way between at 0.4 Å.", "As the Fermi level rises through the gap, the defect's charge goes from 0 to −1. (0/−1) is shallow: no deeper state of its hole was found, and a hydrogen-like model with a calculated band mass of 0.5 free-electron masses binds it by roughly 0.034 eV. No positive state was found to be stable in the gap.", "Counting from the valence-band top, the study from r²SCAN's energies, in HSE06's gap of 2.2 eV, has (0/−1) shallow, about 0.034 eV from the valence-band top by a hydrogen-like model.", "At a charge of −1, its 4 nearest S (at first 2.56 to 2.64 Å away) move about 0.05 Å inwards.", "In DD-RSH-CAM some of the charge is in a band at a charge of 0, so that state is left out.", "These further numbers aren't settled. A state at a charge of 0 isn't counted, since some of the charge is in a band. If it is counted, then by DD-RSH-CAM's own states, at 0 and −1, (0/−1) lies 0.04 eV above the valence-band top. The energy of so spread a hole depends on the cell. At its one k-point, the perfect crystal's highest filled level lies 0.30 eV below the valence-band top, and the hole gains up to 0.20 eV by exchange with itself."], "on_the_method": {"known_error": "This sort of defect wasn't checked systematically, but donors' levels deeper than 0.1 eV were 0.4 eV from measured ones on average, and anion vacancies' 0.2 eV."}}, "run_times": {"this_property": ["Our DFT code, r²SCAN DFPT permittivity and Born charges with their ground state (16 atoms, 36 k-points, 567-point k-mesh for the density and further k-points of its own for the field's response): 4.0 min on 16 vCPUs (AMD EPYC).", "Our DFT code, RPA@r²SCAN dielectric matrix at one q-point with its ground state (16 atoms, 2 k-points, 1,562 empty bands, 150 eV screening cutoff): 79 s on 16 vCPUs (Intel Xeon).", "Our DFT code, DD-RSH-CAM single point (16 atoms, 24 k-points): 68 s on 16 vCPUs (AMD EPYC).", "Our DFT code, DD-RSH-CAM's screened stand-in single point with band energies (16 atoms, 24 k-points, bands at 9 k-points): 3.1 min on 16 vCPUs (AMD EPYC).", "Our DFT code, r²SCAN single point (16 atoms, 24 k-points): 12 s on 4 vCPUs (AMD EPYC).", "Our DFT code, HSE06 single point with band energies (16 atoms, 24 k-points, bands at 9 k-points): 3.4 min on 16 vCPUs (AMD EPYC).", "Our DFT code, r²SCAN single point with band energies (16 atoms, 64 k-points, bands at 4 k-points): 21 s on 4 vCPUs (Intel Xeon).", "Our DFT code, r²SCAN DFPT Γ-point phonons, permittivity and Born charges with their ground state (16 atoms, 36 k-points, 567-point k-mesh for the density and further k-points of its own for the field's response): 5.6 min on 16 vCPUs (AMD EPYC).", "pydefect, finite-size charge corrections, 8 runs: 1 to 3 s each on 4 vCPUs (AMD EPYC), summing to 17 s.", "Its runs, timed or not, include those on the perfect crystal, and the semilocal search for the defect's structures."]}}